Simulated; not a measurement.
{"formula": "LuPt3", "space_group": "Pm-3m", "property": "relaxed structure and ground state", "method": {"name": "B3LYP", "program": "dft", "in_general": "The crystal is relaxed with density functional theory in a plane-wave PAW code, using B3LYP, a hybrid functional that was fitted to molecules, with a fifth of exact exchange, with spin. DFT starts from a learned potential's guess (PET-MAD or PET-OMat) where that lies near the starting structure, and from the starting structure too where the guess goes far. A few collinear magnetic orders are tried wherever a moment survives, and the relaxation keeps the starting symmetry unless such an order lowers it. All this is at 0 K, for perfectly ordered crystals, without zero-point energy, spin–orbit coupling, a Hubbard U or long-range dispersion forces. Here r²SCAN relaxes each crystal first and searches its magnetic orders. B3LYP then relaxes it again on a coarser k-mesh, and its energy is corrected to the usual mesh by the change that r²SCAN shows between the two. In HSE06, where we tested it, that leaves an error of about 2 meV per atom in an insulator, and up to 20 in a metal. Where both functionals give a crystal no moments and a gap of over 0.15 eV, and r²SCAN shows that the coarser mesh displaces its structure, that is corrected in the same way."}, "notes": ["B3LYP began from r²SCAN's result, and ran on a coarser k-mesh. Its energy is corrected to the usual mesh by the change that r²SCAN shows between the two, which in a metal leaves it uncertain by 5 to 20 meV per atom."], "values": {"volume_Å3_per_atom": 17.54, "density_g_per_cm3": 18.0, "formation_energy_eV_per_atom": -1.21, "band_gap_eV": 0.0, "magnetic_order": "none"}, "structure": {"cell": {"a": 4.124}, "sites": [["Lu", "1a", 0, 0, 0], ["Pt", "3c", 0, 0.5, 0.5]], "relaxed_in": "B3LYP", "starting_structure": "a measured one from the Crystallography Open Database", "before_relaxation": {"space_group": "Pm-3m", "cell": {"a": 4.027}, "sites": [["Lu", "1a", 0, 0, 0], ["Pt", "3c", 0, 0.5, 0.5]]}}, "measured": ["Measured at an unlisted temperature: a = 4.027 Å (Erdmann and Keller, Journal of Solid State Chemistry 7, 40, 1973; COD 1523563). The relaxed volume is 7.4% larger."], "notes_on_the_results": {"notes": ["Relaxed LuPt₃: space group Pm-3m, 4 atoms in the primitive cell, 17.54 Å³ per atom, 18.00 g/cm³", "Neighbours: Lu has 12 Pt at 2.92 Å [cuboctahedron]. Pt has 4 Lu at 2.92 Å and 8 Pt at 2.92 Å [cuboctahedron].", "Formation energy: −1.210 eV per atom, from hcp Lu (space group P6_3/mmc, ferromagnetic in the lowest state that our search found in B3LYP, unlike the real metal) and fcc Pt (space group Fm-3m, ferromagnetic in the lowest state that our search found in B3LYP, unlike the real metal).", "Magnetism: no moments. No lower state with moments came from a search in r²SCAN, or from a start with high spins in B3LYP.", "r²SCAN had relaxed the crystal to 16.63 Å³ per atom.", "Band gap (B3LYP): none, so it is a metal."]}, "run_times": {"this_calculation": ["r²SCAN single point, 8 runs (4 atoms): from 3 s (500 k-points, light settings) to 7 s (3,456 k-points) on 4 vCPUs, summing to 38 s.", "r²SCAN relaxation, 2 runs (4 atoms, 5 steps): 11 s (3,456 k-points) and 15 s (9×9×9 k-mesh) on 4 vCPUs.", "B3LYP single point, 3 runs (4 atoms, 500 k-points): from 25 s to 2.0 min (spin-polarised) on 16 vCPUs, summing to 4.3 min.", "B3LYP relaxation, 2 runs (4 atoms, 500 k-points, 6 steps): 3.5 min and 4.3 min (spin-polarised) on 16 vCPUs.", "Together these used 3.3 vCPU-hours."]}}